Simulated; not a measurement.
{"formula": "Sc12Co6Te", "space_group": "Im-3", "property": "magnetic ordering temperature, exchange couplings and magnons", "method": {"name": "r²SCAN linear response, with a classical Monte Carlo", "program": "The DFT code and UppASD 6.0.2"}, "notes": ["The spins are turned slightly, with all the electrons free to relax, and the energy is mapped on E = −Σ J e·e over pairs of unit vectors, so a positive J favours parallel spins.", "The model leaves out anisotropy, which can hold a collinear order against a small gain.", "The Curie–Weiss temperature is much rougher than an ordering temperature, and can have the wrong sign where couplings compete.", "A coupling's neighbours are the number of such pairs that an atom of its first site has, on average.", "The values leave out spin–orbit coupling.", "The remaining notes are on the crystal's structure and ground state.", "r²SCAN can give a metal moments that are too large, or that the real one lacks, and can choose the wrong order."], "caution": "Some of these results are doubtful; see the notes after them.", "structure": {"cell": {"a": 9.003}, "sites": [["Sc", "24g", 0, 0.2012, 0.3007], ["Co", "12e", 0.1192, 0, 0.5], ["Te", "2a", 0, 0, 0]], "relaxed_in": "r²SCAN", "starting_structure": "a calculated one from the Alexandria database"}, "values": {"curie_temperature_K": null, "mean_field_temperature_K": null, "curie_weiss_temperature_K": 131, "model_keeps_the_order": false, "magnon_bandwidth_meV": null, "mean_spins_by_hirshfeld_partitioning_μB": {"Co": 0.53}, "chief_couplings": [{"pair": "Co–Co", "distance_Å": 2.15, "neighbours": 1, "J_meV": 20.8}, {"pair": "Co–Co", "distance_Å": 3.59, "neighbours": 4, "J_meV": -0.6}, {"pair": "Co–Co", "distance_Å": 5.68, "neighbours": 4, "J_meV": 3.6}, {"pair": "Co–Co", "distance_Å": 5.76, "neighbours": 8, "J_meV": 0.6}, {"pair": "Co–Co", "distance_Å": 6.79, "neighbours": 4, "J_meV": -0.5}, {"pair": "Co–Co", "distance_Å": 6.86, "neighbours": 1, "J_meV": -2.5}, {"pair": "Co–Co", "distance_Å": 11.15, "neighbours": 1, "J_meV": 1.5}]}, "ground_state": {"method": "r²SCAN", "program": "dft", "energy_above_hull_meV_per_atom": 53, "magnetic_order": "ferromagnetic"}, "notes_on_the_results": {"notes": ["In this calculation it is a metal. The moment on Sc (0.16 μB) counts as induced, and not as a spin. Induced moments are by Hirshfeld's partitioning. The spins of Co are given the atoms' own moments, by Hirshfeld's partitioning, since the DFT code's figure for the moment that turns with each is much smaller, or of the other sign. The magnons depend on that choice, and are rough.", "All of one atom's couplings add up to: Co +33.9 meV. The model fades them out between 12 and 24 Å, and each sum is of the faded ones, though the chief couplings are given whole.", "Cooled in UppASD, the model ends in a spiral with a period of about 25 Å, 1.8 meV per spin below this order. That gain is 9.5% of the cooled state's energy. In that state the Co–Co pairs at 6.86 Å that are parallel in this order have a mean cosine of −0.13, and the Co–Co pairs at 12.48 Å that are parallel in this order have a mean cosine of −0.17.", "In a classical Monte Carlo (UppASD) the cooled state orders at 66 K, against 143 K in mean field. Since that state isn't the collinear order that was calculated, neither of its temperatures is given as a value. Couplings from small turns may not hold so far from the calculated order, so they suggest only that turning some spins would lower it. Moments this small change their size as they turn, which the model leaves out, so the temperatures may be wrong by a factor of two or more.", "The response is on a k-mesh of 256 points, with a smearing of 0.1 eV.", "A metal's distant couplings converge slowly. In our test on 142 metals of up to 16 atoms, by the force theorem, a k-mesh 1.5 times as fine, with the couplings faded out by 36 Å, changed the mean-field temperature by a median 1%. It changed those stiffnesses and magnon speeds that we would give as values by a median 3%, and one in ten by over 14%, and it reversed the order's stability against small turns in 9 of the metals."]}, "run_times": {"this_property": ["r²SCAN single point (19 atoms, 4×4×4 k-mesh, spin-polarised, light settings): 13 s on 4 vCPUs (Intel Xeon).", "r²SCAN single point with exchange couplings (19 atoms, 256 k-points, spin-polarised): 23 min on 16 vCPUs (Intel Xeon).", "UppASD, classical Heisenberg Monte Carlo temperature scan with the model's ground state (6 spins and 2,835 couplings per cell, supercells of some thousands of spins): 14 min on 2 vCPUs (AMD EPYC).", "Together these used 6.5 vCPU-hours."]}}